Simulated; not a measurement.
{"formula": "Sb2(SO4)3", "space_group": "P2_1/c", "property": "orbital make-up of the electronic states", "method": {"name": "r²SCAN, with Löwdin's projections of the states", "program": "our DFT code", "known_error": "In our tests on 61 crystals, our DFT code and VASP agreed within 0.05 eV on a centre and 1 point on a share nine times in ten, but another choice of orbitals often changes a share by 10 to 60% of itself, and typically moves a centre by 0.1 eV, or by 0.3 for an early metal's d and 0.7 for a metal's p."}, "notes": ["Our DFT code projects the states on free atoms' orbitals, made orthogonal by Löwdin's method, and our own script averages over energy, so counts and shares are approximate.", "A shell's centre is the mean energy of the middle 80% of its filled states, over all its element's atoms, and its marks are the means around their 10% and 90% points. Its count includes its share of the bonds, so a formally empty shell has one too.", "What a shell has below the lowest energy that is counted, as in the 2s bands of N, O and F, is left out, so its count can be short.", "Energies are from the valence-band top, and states are counted down to −12 eV, or −17 for Sb 5s. A shell may have gaps between its marks, so its centre is a mean and needn't be a level. Weight in a distant band can pull a mark far out, and the centre too.", "The shares of the highest filled and the lowest empty state are means over any states that are degenerate with them. Those within 0.3 eV can differ, since a flatter band nearby can outweigh that state.", "The rest of the states lies in shells that aren't named, such as most elements' outer s, or in no orbital, as between the atoms.", "These states are calculated without spin–orbit coupling, which would split Sb 5p.", "The remaining notes are on the crystal's structure and ground state.", "The gap in r²SCAN is typically 20 to 30% too narrow, by our tests.", "With spin–orbit coupling a gap in r²SCAN is usually too narrow, so it needn't be nearer the real one than the gap without."], "caution": "The crystal's structure or ground state is in some doubt; see the notes after the results.", "structure": {"cell": {"a": 13.169, "b": 4.822, "c": 17.804, "beta": 126.43}, "sites": [["Sb", "4e", 0.1223, 0.1969, 0.4429], ["Sb", "4e", 0.3487, 0.0552, 0.7793], ["S", "4e", 0.1625, 0.6297, 0.6091], ["S", "4e", 0.1779, 0.6759, 0.3306], ["S", "4e", 0.4419, 0.0574, 0.6123], ["O", "4e", 0.0524, 0.5058, 0.5981], ["O", "4e", 0.0948, 0.5537, 0.2387], ["O", "4e", 0.1551, 0.5606, 0.3989], ["O", "4e", 0.1361, 0.5912, 0.0705], ["O", "4e", 0.1702, 0.5248, 0.8338], ["O", "4e", 0.2072, 0.057, 0.0666], ["O", "4e", 0.2712, 0.641, 0.7112], ["O", "4e", 0.3128, 0.5882, 0.3714], ["O", "4e", 0.3184, 0.0663, 0.5193], ["O", "4e", 0.4339, 0.5474, 0.1851], ["O", "4e", 0.4701, 0.1115, 0.3938], ["O", "4e", 0.4849, 0.1422, 0.1313]], "relaxed_in": "r²SCAN", "starting_structure": "a calculated one from the Open Quantum Materials Database"}, "values": {"filled_shells": {"Sb 5s": {"electrons_per_atom": 1.8, "centre_eV": -5.75, "lower_mark_eV": -11.1, "upper_mark_eV": -0.3}, "Sb 5p": {"electrons_per_atom": 1.3, "centre_eV": -4.94, "lower_mark_eV": -9.3, "upper_mark_eV": -0.8}, "S 3p": {"electrons_per_atom": 1.2, "centre_eV": -6.46, "lower_mark_eV": -8.5, "upper_mark_eV": -3.6}, "O 2p": {"electrons_per_atom": 4.9, "centre_eV": -3.31, "lower_mark_eV": -7.7, "upper_mark_eV": -0.8}}, "shares_within_0.3_eV_of_the_valence_band_top_percent": {"O 2p": 73, "Sb 5s": 17, "Sb 5p": 6, "the rest": 2}, "shares_within_0.3_eV_of_the_conduction_band_bottom_percent": {"Sb 5p": 68, "O 2p": 10, "S 3p": 4, "the rest": 18}, "shares_of_the_highest_filled_state_percent": {"O 2p": 70, "Sb 5s": 20, "Sb 5p": 8, "the rest": 2}, "shares_of_the_lowest_empty_state_percent": {"Sb 5p": 67, "O 2p": 7, "S 3p": 6, "Sb 5s": 1, "the rest": 20}}, "ground_state": {"method": "r²SCAN", "program": "our DFT code", "energy_above_hull_meV_per_atom": 0, "magnetic_order": "none"}, "notes_on_the_results": {"notes": ["The remaining notes are on the crystal's structure and ground state.", "The ground state's band edges weren't searched for again with spin–orbit coupling, so its gap with that may be too wide."]}, "run_times": {"this_property": ["Our DFT code, r²SCAN single point with density of states (68 atoms, 45 k-points, 240-point k-mesh for the density of states): 4.7 min on 16 vCPUs (AMD EPYC)."]}}